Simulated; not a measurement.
{"series": "Interstitials in the middle of the oxide, in a stack of monoclinic HfO₂(010) between TiN(001) electrodes with 7.5 more O per nm², by the element", "what_changes": "the element", "about": "These values are gathered from the members' own records, and the series may have further members that aren't given here. A pair of members is compared in the methods that have both. The methods disagree on it if two put it in opposite orders, each by more than any stated margin, and it's otherwise too close to tell if one is within that margin. Signs are counted likewise. A percentage is null where the mean size is within the margin. Agreement between methods doesn't show that they're right.", "quantities": [{"quantity": "the formation energy at the electrode's Fermi level, with atoms from their elements, in eV", "methods_and_checks": ["Plane-wave PAW DFT, with waves that fade out about a cutoff of 510 eV and end at 561, a shifted 2×2×1 k-mesh and 0.2 eV of Gaussian smearing, extrapolated to none. The meta-GGA r²SCAN relaxed all the atoms, and so did the screened hybrid HSE06 for a defect that was put over 3.5 Å into the oxide. The other values, with the meta-GGA LAK's and the GGA PBEsol's, are single points on r²SCAN's structures. Each functional's last run had a search for lower electronic states, and a free spin unless a note says otherwise. A hybrid gives the oxide the widest gap of these, and is the least suited to the metal. Against 10 measured barriers for electrons, in stacks with stoichiometric interfaces, HSE06 was 1.34 eV off on average (42% of their size), mostly too low. That failed our check, as it did no better between like cases than predicting no change. Against 8 measured barriers for electrons, in stacks with oxidised interfaces, HSE06 was 0.80 eV off on average (25% of their size), mostly too low. That failed our check, as it did no better between like cases than predicting no change. A defect's shift of the barrier had the measured sign in 9 of 9 cases in HSE06, as a median over sites, though 7 of those medians were under 0.1 eV. No formation energy or size of a shift was checked. The cell is neutral, so any charge on the defect comes from the electrodes, whose Fermi level sets it. Every value is for this cell's 9.4 × 10¹³ defects per cm², with no correction to a lone defect. Inside the oxide that density favours smaller charges, lowers a positive defect's levels and raises a negative one's. No value has vibrations or temperature."], "members": [{"member": "F, 10.8 Å from the electrode's outer plane at interface 2, in the monoclinic HfO₂", "note": "Its charge state is −1 in HSE06, LAK and r²SCAN. In HSE06 the spins of far atoms differ from the clean stack's, which adds noise to that energy.", "HSE06": -1.79, "LAK": -2.08, "r²SCAN": -2.0}, {"member": "H, 10.9 Å from the electrode's outer plane at interface 1, in the monoclinic HfO₂", "note": "Its charge state is +1 in HSE06, LAK and r²SCAN.", "HSE06": 0.95, "LAK": 1.05, "r²SCAN": 0.89}, {"member": "O, 9.9 Å from the electrode's outer plane at interface 2, in the monoclinic HfO₂", "note": "Its charge state is −2 in HSE06, LAK and r²SCAN. By a continuum model that is good to about a factor of two, with a charge of −2 its periodic copies raise the formation energy by roughly 0.4 eV, against a lone defect's between the same electrodes. In HSE06 the spins of far atoms differ from the clean stack's, which adds noise to that energy.", "HSE06": -0.03, "LAK": -0.11, "r²SCAN": -0.12}], "agreement": {"margin": 0.05, "all methods": {"on_each_member's_sign": {"agree": 2, "disagree": 0, "too_close_to_tell": 1}, "on_each_pair's_order": {"agree": 3, "disagree": 0}}, "LAK against HSE06": {"on_each_member's_sign": {"agree": 2, "disagree": 0, "too_close_to_tell": 1}, "on_each_pair's_order": {"agree": 3, "disagree": 0}, "mean_difference": -0.09, "mean_absolute_difference_as_percent_of_the_mean_size": 17.0, "mean_absolute_difference_in_changes_between_members_as_percent_of_their_mean_size": 14.2}, "r²SCAN against HSE06": {"on_each_member's_sign": {"agree": 2, "disagree": 0, "too_close_to_tell": 1}, "on_each_pair's_order": {"agree": 3, "disagree": 0}, "mean_difference": -0.12, "mean_absolute_difference_as_percent_of_the_mean_size": 13.0, "mean_absolute_difference_in_changes_between_members_as_percent_of_their_mean_size": 5.5}}}]}